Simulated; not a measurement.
{"formula": "KHgPdF6", "space_group": "C2", "property": "a calculation that gave no result", "of": {"calculation": "magnetocrystalline anisotropy", "settings": {"functional": "r2SCAN", "self-consistent": false}}, "method": {"name": "magnetocrystalline anisotropy, for the crystal as relaxed in r²SCAN", "program": "dft"}, "notes": ["The remaining notes are on the crystal's structure and ground state.", "r²SCAN can choose the wrong magnetic order, or give one to a crystal that really has none."], "caution": "The crystal's structure or ground state is in some doubt; see the notes after the results.", "structure": {"cell": {"a": 6.085, "b": 9.732, "c": 5.4, "beta": 91.84}, "sites": [["K", "2a", 0, 0, 0], ["Hg", "2b", 0, 0.6773, 0.5], ["Pd", "2b", 0, 0.3311, 0.5], ["F", "4c", 0.1413, 0.4793, 0.6939], ["F", "4c", 0.1521, 0.1887, 0.6965], ["F", "4c", 0.2086, 0.8198, 0.7264]], "relaxed_in": "r²SCAN", "starting_structure": "a calculated one from the Alexandria database"}, "ground_state": {"method": "r²SCAN", "program": "dft", "energy_above_hull_meV_per_atom": 68, "magnetic_order": "ferromagnetic", "kind_of_order_is_decided_in_this_method": false}, "notes_on_the_results": {"notes": ["The anisotropy is not settled, since second variation couldn't be solved, and self-consistent runs alone aren't made for an order of so low a symmetry. The finest k-mesh has 64 points, with a smearing of 0.05 eV.", "The remaining notes are on the crystal's structure and ground state.", "The magnetic order is undecided, since the lowest states are too close to rank with confidence.", "Without a U, the gap in r²SCAN of a compound with moments on an open d shell can be several times too narrow."]}, "run_times": {"this_calculation": ["r²SCAN single point with force-theorem magnetic anisotropy, stopped by an error (9 atoms, 64 k-points, spin-polarised): 33 s on 16 vCPUs (Intel Xeon).", "r²SCAN single point (9 atoms, 64 k-points, spin-polarised): 38 s on 4 vCPUs (Intel Xeon).", "pymatgen, Ewald sums of magnetic dipoles: 1 s on 4 vCPUs (AMD EPYC).", "Together these used 11 vCPU-minutes."]}}